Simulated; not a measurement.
{"film": "amorphous ZrO₂", "guest": "Rh", "charge": "+1", "method": "Plane-wave PAW DFT in our DFT code, at Γ, in fixed periodic cells with one added atom of the guest. Many starts were proposed by a learned potential, and r²SCAN found every structure here, with a cutoff of 330 eV, coarse grids and a held total spin. Energies are single points at those structures, with a free spin and the program's search for lower electronic states, in r²SCAN, r²SCAN+rVV10 and PBEsol at 570 eV, and in HSE06 and DD-PBE0 at 510 eV. (The cutoffs are smooth, and the program's warnings quote their upper ends, 10% higher.) Another method may prefer another site, spin or path than r²SCAN's. DD-PBE0 is PBE0 with 1/ε∞ of exact exchange, here 0.22. A full shell with a wide gap was tested for a magnetic state only in r²SCAN. There is no spin–orbit coupling, and no thermal or zero-point term. A cell's highest filled and lowest empty Kohn–Sham levels are given where they lie at the guest, shifted for its images, which can put them outside the gap.", "cells": "The film is modelled by 6 periodic cells, with no surface, which were chosen from 12 for a low energy and a wide gap. First the learned potential PET-MAD-S 1.6 quenched them from the melt at a median rate of about 70 K/ps, with springs to keep hot anions from pairing. r²SCAN, in an earlier build of our DFT code, then aged each by keeping whichever of over 100 local disturbances lowered it, and r²SCAN+rVV10 relaxed it to zero stress. This record uses 3 of them.", "check_against_measurements": "This film and charge haven't been checked. In the method's main check, which it missed, singly charged ions' barriers in SiO₂ and As₂Se₃ were about a quarter too low. Six looser comparisons were from 56% too low to 31% too high, and four disputed or doubtful measurements were missed by factors of 2 to 9.", "known_errors": "Cells' barriers scatter by a median 21% of their mean. A missed chain leaves a barrier too high, and a missed site too low. Searched twice as hard from another seed, 11 barriers under 2.8 eV moved by a mean of 7% (37% at worst). Higher ones are usually too high: 11 moved by a mean of 12% (39% at worst), mostly downwards. The RPA, at r²SCAN's structures, differed from 113 full shells' barriers by a mean of 4%, and VASP's r²SCAN from 14 barriers by 1%. In cells four times as large, 9 barriers at charge +1 moved by a mean of 1.4%, and 3 other saddles weren't found again. Real films have rarer and deeper traps, and other defects, than a few small cells do.", "film_alone": {"atoms_in_a_cell": {"O": 72, "Zr": 36}, "density_g_per_cm3": 5.51, "r²SCAN_permittivity_at_Γ_as_a_median_of_three_cells": {"static": 21.48, "optical": 4.61}, "gap_at_Γ_eV": {"r²SCAN": 4.1, "r²SCAN+rVV10": 4.09, "PBEsol": 3.59, "HSE06": 5.17, "DD-PBE0": 5.66}}, "definitions": "A cell's barrier is the highest top on the lowest chain of hops found that takes the guest from its lowest site to a site at least 10 Å away, and counts from the lowest site. The search, in r²SCAN, pulled the guest from the low sites in many directions, ran elastic bands between some of them, converged the saddles that mattered, and relaxed to both sides of each. The other methods were run only at the first site and r²SCAN's one or two highest tops, so they can miss their own highest. It's that atom's own barrier, with no field and no other defect. The charge is the whole cell's, and the barrier has no correction for its images. The film's strain energy is that of its atoms as they stand, with the guest taken away, over the untouched film. Its lasting change compares the last site with the first, each emptied and relaxed. Two of the film's atoms count as bonded up to 0.33 Å over their covalent radii's sum, unless both are Si, Ge, B or P and they share two or more N, O or C neighbours. A bond is listed as broken or made only if their distance also changes by over 0.5 Å, and a metal's contacts with metals, Si or Ge aren't listed.", "this_charge's_mean_energy_over_the_stablest_at_mid-gap_eV": {"r²SCAN": 0.17, "HSE06": 0.38}, "mean_barrier_eV": {"r²SCAN": 2.68, "r²SCAN+rVV10": 2.7, "PBEsol": 2.39, "HSE06": 2.61, "DD-PBE0": 2.63}, "methods_spread_percent_of_r²SCAN's": 12, "methods_agree_on_the_cells'_order": true, "rates": {"about": "log₁₀ of the rate a second of such a move, from each method's mean barrier, with an assumed prefactor of 10¹³ a second, no field, and the film and the charge unchanged. An error of 0.2 eV is 1.5 powers of ten at 400 °C.", "100 °C": {"r²SCAN": -23.2, "r²SCAN+rVV10": -23.5, "PBEsol": -19.3, "HSE06": -22.3, "DD-PBE0": -22.5, "r²SCAN's_slowest_and_fastest_cells": [-24.2, -21.3]}, "400 °C": {"r²SCAN": -7.1, "r²SCAN+rVV10": -7.2, "PBEsol": -4.9, "HSE06": -6.5, "DD-PBE0": -6.7, "r²SCAN's_slowest_and_fastest_cells": [-7.6, -6.0]}}, "by_cell": {"cell 1": {"search": "11 paths that a learned potential proposed, 345 pulls and 15 bands met 163 sites and 49 converged saddles, in 11,303 force calls, of which the last 4,090 gained little or nothing.", "barrier_eV": {"r²SCAN": 2.75, "r²SCAN+rVV10": 2.78, "PBEsol": 2.43, "HSE06": 2.66, "DD-PBE0": 2.69}, "r²SCAN": {"lowest_site": {"film's_bonds_changed": "none", "neighbours_Å": "O 2.03, O 2.11, O 2.16, O 2.22, O 2.57", "guest's_Bader_charge_e": 0.58, "cell's_moment_μB": 0, "highest_filled_level": {"over_the_film's_valence_edge_eV": 1.68, "share_on_the_guest": 0.72}, "lowest_empty_level": {"over_the_film's_valence_edge_eV": 3.6, "share_on_the_guest": 0.54}, "film's_strain_energy_eV": 1.15, "atoms_within_3.6_Å_of_the_guest_xyz": "O 1.24 -1.48 0.61; O 1.62 1.08 0.83; O -0.98 1.59 -1.09; O -1.60 -1.46 -0.46; O -2.08 0.71 1.32; Zr 2.66 -0.32 -0.46; O -0.48 -0.28 -2.84; Zr 1.65 -0.36 2.45; O 2.09 1.47 -1.75; Zr -0.18 -3.13 -0.15; Zr -2.63 -1.27 1.46; Zr -2.26 2.54 0.28; Zr 0.55 3.00 -1.58; O 0.33 0.90 3.37; O 0.49 -2.82 -2.11; O 2.48 -1.02 -2.34"}, "highest_top": {"distance_from_the_lowest_site_Å": 8.5, "film's_bonds_changed_since_then": {"broken": {"Zr–O": 1}}, "neighbours_Å": "O 2.00, O 2.08, O 2.20, O 2.23, Zr 2.57, O 2.61", "guest's_Bader_charge_e": 0.5, "cell's_moment_μB": 0, "highest_filled_level": {"over_the_film's_valence_edge_eV": 1.29, "share_on_the_guest": 0.64}, "lowest_empty_level": {"over_the_film's_valence_edge_eV": 2.75, "share_on_the_guest": 0.57}, "film's_strain_energy_eV": 2.03, "atoms_within_3.6_Å_of_the_guest_xyz": "O -0.10 -1.96 -0.40; O 0.95 0.36 -1.82; O -1.29 -0.46 1.72; O 1.61 1.35 0.76; Zr 0.04 1.26 2.24; O -1.34 2.03 0.95; Zr -0.04 -1.45 -2.38; Zr -2.26 -1.67 0.13; Zr 2.79 -0.08 -0.77; O -2.03 -1.04 -1.80; O 0.94 -1.64 2.49; O 2.57 -2.01 -0.22; O -3.42 0.10 0.17; Zr 1.30 -3.05 1.04"}, "hops": [{"top_eV": 1.92, "neighbours_at_the_top_Å": "O 1.96, O 1.98, O 2.10, O 2.23, Zr 2.33", "next_site_eV": 1.06, "neighbours_there_Å": "O 1.99, O 2.04, O 2.05, O 2.21, Zr 2.42, O 2.62", "guest_moves_Å": 2.9, "film's_largest_move_Å": 0.9, "lesser_sites_passed": 2}, {"top_eV": 2.56, "neighbours_at_the_top_Å": "O 1.90, O 1.97, O 2.01, Zr 2.50, O 2.67", "next_site_eV": 1.45, "neighbours_there_Å": "O 2.00, O 2.03, O 2.03, O 2.11, Zr 2.60", "guest_moves_Å": 2.0, "film's_largest_move_Å": 2.2, "lesser_sites_passed": 4}, {"top_eV": 2.54, "top_is": "the highest point of a pull or a band, as no saddle converged", "neighbours_at_the_top_Å": "O 2.03, O 2.08, O 2.15, O 2.20, Zr 2.56, O 2.60, Zr 2.62", "next_site_eV": 1.37, "neighbours_there_Å": "O 2.01, O 2.06, O 2.13, O 2.23, Zr 2.73", "guest_moves_Å": 1.9, "film's_largest_move_Å": 1.5}, {"top_eV": 2.71, "neighbours_at_the_top_Å": "O 1.94, O 2.00, O 2.01, Zr 2.53, O 2.60, Zr 2.69", "next_site_eV": 1.81, "neighbours_there_Å": "O 1.98, O 2.00, O 2.17, O 2.18, Zr 2.57, Zr 2.60", "guest_moves_Å": 2.4, "film's_largest_move_Å": 0.5, "lesser_sites_passed": 1}, {"top_eV": 2.75, "neighbours_at_the_top_Å": "O 2.00, O 2.08, O 2.20, O 2.23, Zr 2.57, O 2.61", "next_site_eV": 0.8, "neighbours_there_Å": "O 2.05, O 2.05, O 2.07, O 2.10", "guest_moves_Å": 1.7, "film's_largest_move_Å": 0.5, "lesser_sites_passed": 2}, {"top_eV": 2.26, "neighbours_at_the_top_Å": "O 2.05, O 2.13, O 2.21, O 2.29, O 2.60, Zr 2.71", "next_site_eV": 1.24, "neighbours_there_Å": "O 2.04, O 2.05, O 2.09, O 2.11, Zr 2.51, Zr 2.64", "guest_moves_Å": 1.4, "film's_largest_move_Å": 0.3}], "film's_bonds_changed_at_the_end": "none", "lasting_change_in_the_film_eV": 0.0}}, "cell 2": {"search": "11 paths that a learned potential proposed, 657 pulls and 28 bands met 217 sites and 61 converged saddles, in 18,668 force calls, of which the last 4,012 gained little or nothing.", "barrier_eV": {"r²SCAN": 2.54, "r²SCAN+rVV10": 2.57, "PBEsol": 2.21, "HSE06": 2.46, "DD-PBE0": 2.46}, "r²SCAN": {"lowest_site": {"film's_bonds_changed": "none", "neighbours_Å": "O 2.02, O 2.03, O 2.14, O 2.14, Zr 2.68", "guest's_Bader_charge_e": 0.56, "cell's_moment_μB": 0, "highest_filled_level": {"over_the_film's_valence_edge_eV": 1.71, "share_on_the_guest": 0.73}, "film's_strain_energy_eV": 1.28, "atoms_within_3.6_Å_of_the_guest_xyz": "O -0.99 1.69 0.49; O -0.94 -0.69 1.66; O 0.50 0.72 -1.95; O 1.41 -1.55 -0.42; Zr 0.16 -1.40 -2.27; O 2.61 1.12 0.20; Zr -1.06 2.24 -1.88; O -1.80 -0.58 -2.49; O 0.66 3.03 -0.87; Zr -2.05 1.18 2.20; O 1.69 -0.14 2.87; Zr 2.30 1.86 -1.68; O -3.34 0.17 0.84; O -0.61 -3.11 -1.40; Zr -2.57 -1.97 1.26; Zr 3.47 -0.79 -0.21; Zr 0.78 -3.47 0.21"}, "highest_top": {"distance_from_the_lowest_site_Å": 3.8, "film's_bonds_changed_since_then": "none", "neighbours_Å": "O 1.99, O 2.02, O 2.16, O 2.24, O 2.55, Zr 2.63, Zr 2.67", "guest's_Bader_charge_e": 0.51, "cell's_moment_μB": 0, "highest_filled_level": {"over_the_film's_valence_edge_eV": 1.48, "share_on_the_guest": 0.7}, "lowest_empty_level": {"over_the_film's_valence_edge_eV": 2.74, "share_on_the_guest": 0.49}, "film's_strain_energy_eV": 1.6, "atoms_within_3.6_Å_of_the_guest_xyz": "O -0.04 -1.55 1.25; O 0.74 1.76 -0.64; O -0.94 1.06 1.64; O -0.58 -1.02 -1.91; O 2.21 0.27 1.25; Zr 0.88 0.46 -2.43; Zr 0.83 1.98 1.59; Zr -0.81 -2.55 -0.53; Zr -1.84 -0.73 2.04; O 1.21 -2.70 -0.68; Zr 2.14 -1.86 1.13; O -2.64 -1.67 0.38; O -0.84 1.42 -3.06; O -3.21 0.59 -1.47"}, "hops": [{"top_eV": 1.93, "neighbours_at_the_top_Å": "O 1.98, O 2.04, O 2.07, O 2.25, Zr 2.59", "next_site_eV": 0.73, "neighbours_there_Å": "O 2.07, O 2.11, O 2.13, O 2.18, Zr 2.70", "guest_moves_Å": 1.9, "film's_largest_move_Å": 3.0, "lesser_sites_passed": 5}, {"top_eV": 2.54, "neighbours_at_the_top_Å": "O 1.99, O 2.02, O 2.16, O 2.24, O 2.55, Zr 2.63, Zr 2.67", "next_site_eV": 1.15, "neighbours_there_Å": "O 2.08, O 2.09, O 2.10, O 2.21, O 2.59, Zr 2.61", "guest_moves_Å": 3.4, "film's_largest_move_Å": 3.0, "lesser_sites_passed": 6}, {"top_eV": 2.06, "top_is": "the highest point of a pull or a band, as no saddle converged", "neighbours_at_the_top_Å": "O 1.92, O 2.08, O 2.41", "next_site_eV": 0.36, "neighbours_there_Å": "O 2.05, O 2.08, O 2.12, O 2.12, Zr 2.67", "guest_moves_Å": 2.3, "film's_largest_move_Å": 0.5}, {"top_eV": 1.14, "neighbours_at_the_top_Å": "O 2.05, O 2.05, O 2.48, O 2.50, O 2.56", "next_site_eV": 0.13, "neighbours_there_Å": "O 2.06, O 2.09, O 2.11, O 2.12", "guest_moves_Å": 1.3, "film's_largest_move_Å": 0.3}, {"top_eV": 1.31, "neighbours_at_the_top_Å": "O 1.98, O 2.12, O 2.25", "next_site_eV": 0.32, "neighbours_there_Å": "O 2.02, O 2.10, O 2.11, O 2.13, Zr 2.64", "guest_moves_Å": 1.7, "film's_largest_move_Å": 0.3, "lesser_sites_passed": 3}, {"top_eV": 2.48, "neighbours_at_the_top_Å": "O 2.02, O 2.05, O 2.12, O 2.12, Zr 2.70", "next_site_eV": 1.77, "neighbours_there_Å": "O 2.02, O 2.07, O 2.08, O 2.11, O 2.50, Zr 2.52, Zr 2.53", "guest_moves_Å": 2.7, "film's_largest_move_Å": 0.4, "lesser_sites_passed": 1}], "film's_bonds_changed_at_the_end": "none", "lasting_change_in_the_film_eV": 0.0}}, "cell 3": {"search": "199 pulls and 7 bands met 102 sites and 16 converged saddles, in 5,582 force calls, of which the last 4,321 gained little or nothing.", "barrier_eV": {"r²SCAN": 2.74, "r²SCAN+rVV10": 2.77, "PBEsol": 2.53, "HSE06": 2.72, "DD-PBE0": 2.74}, "r²SCAN": {"lowest_site": {"film's_bonds_changed": "none", "neighbours_Å": "O 2.05, O 2.09, O 2.10, O 2.23", "guest's_Bader_charge_e": 0.56, "cell's_moment_μB": 0, "highest_filled_level": {"over_the_film's_valence_edge_eV": 1.54, "share_on_the_guest": 0.77}, "lowest_empty_level": {"over_the_film's_valence_edge_eV": 3.55, "share_on_the_guest": 0.47}, "film's_strain_energy_eV": 1.02, "atoms_within_3.6_Å_of_the_guest_xyz": "O 0.01 0.66 1.93; O -1.00 1.83 -0.15; O 0.07 -0.66 -1.99; O 0.38 -2.17 0.31; Zr -1.25 -2.08 -1.28; O -2.77 -0.47 -1.10; O 1.69 2.65 -0.24; Zr 0.08 2.73 -1.65; Zr 1.72 1.92 1.97; Zr -1.74 1.93 1.97; O -2.20 -2.35 0.52; O 3.16 0.55 0.93; O -2.48 -0.14 2.47; Zr -2.91 1.57 -1.31"}, "highest_top": {"distance_from_the_lowest_site_Å": 8.0, "film's_bonds_changed_since_then": {"broken": {"Zr–O": 3}, "made": {"Zr–O": 1}}, "neighbours_Å": "O 1.93, O 2.06, O 2.26, Zr 2.48, O 2.51, Zr 2.85", "guest's_Bader_charge_e": 0.57, "cell's_moment_μB": 0.0, "highest_filled_level": {"over_the_film's_valence_edge_eV": 1.31, "share_on_the_guest": 0.58}, "lowest_empty_level": {"over_the_film's_valence_edge_eV": 2.73, "share_on_the_guest": 0.56}, "film's_strain_energy_eV": 2.95, "atoms_within_3.6_Å_of_the_guest_xyz": "O 0.82 0.78 -1.57; O -1.65 -0.21 -1.21; O 0.77 -0.59 2.04; Zr -1.98 1.50 -0.09; O 1.90 -1.62 -0.23; O 1.97 1.53 1.05; Zr 0.20 -2.84 -0.13; O -2.43 0.75 1.65; O -1.50 -2.30 1.31; O 0.20 -2.04 -2.24; Zr 2.72 -0.46 1.42; Zr 2.34 -0.57 -2.04; O -0.69 3.11 0.60"}, "hops": [{"top_eV": 1.11, "neighbours_at_the_top_Å": "O 2.03, O 2.21, O 2.30, O 2.37", "next_site_eV": 0.06, "neighbours_there_Å": "O 2.04, O 2.10, O 2.10, O 2.23", "guest_moves_Å": 1.8, "film's_largest_move_Å": 0.2}, {"top_eV": 1.61, "top_is": "the highest point of a pull or a band, as no saddle converged", "neighbours_at_the_top_Å": "O 2.08, O 2.19, O 2.21, O 2.41, O 2.44, Zr 2.75, Zr 2.81", "next_site_eV": 0.38, "neighbours_there_Å": "O 2.03, O 2.05, O 2.08, O 2.13", "guest_moves_Å": 2.7, "film's_largest_move_Å": 0.4}, {"top_eV": 1.98, "neighbours_at_the_top_Å": "O 2.05, O 2.06, O 2.10, O 2.27, O 2.65", "next_site_eV": 1.29, "neighbours_there_Å": "O 2.03, O 2.03, O 2.07, O 2.12, O 2.59, Zr 2.68", "guest_moves_Å": 1.4, "film's_largest_move_Å": 0.5, "lesser_sites_passed": 1}, {"top_eV": 2.65, "neighbours_at_the_top_Å": "O 1.99, O 2.00, O 2.27, O 2.30, O 2.33, Zr 2.44", "next_site_eV": 1.65, "neighbours_there_Å": "O 1.98, O 2.00, O 2.01, O 2.06, Zr 2.68, Zr 2.70", "guest_moves_Å": 1.8, "film's_largest_move_Å": 0.4, "lesser_sites_passed": 1}, {"top_eV": 2.74, "neighbours_at_the_top_Å": "O 1.93, O 2.06, O 2.26, Zr 2.48, O 2.51, Zr 2.85", "next_site_eV": 1.44, "neighbours_there_Å": "O 2.01, O 2.08, O 2.08, O 2.19, Zr 2.46, Zr 2.49", "guest_moves_Å": 3.3, "film's_largest_move_Å": 0.7, "lesser_sites_passed": 7}, {"top_eV": 2.21, "top_is": "the highest point of a pull or a band, as no saddle converged", "neighbours_at_the_top_Å": "O 1.96, O 1.96, O 2.35, Zr 2.53", "next_site_eV": 0.56, "neighbours_there_Å": "O 2.02, O 2.07, O 2.09, O 2.60, Zr 2.61", "guest_moves_Å": 1.5, "film's_largest_move_Å": 0.4}], "film's_bonds_changed_at_the_end": "none", "lasting_change_in_the_film_eV": 0.0}}}, "doubts": ["Some of these results are doubtful; see the notes after them."], "notes_on_the_results": {"doubts": ["At the highest top in cell 2, the program questions the state or energy in r²SCAN and r²SCAN+rVV10 (unconfirmed_nonmagnetic_state).", "In cell 2 the guest leaves the film damaged, so a lower way probably exists, which may be a collective one."]}, "run_times": ["further relaxations at one charge, in r²SCAN at the searches' cutoff, in our DFT code, 3 runs (109 atoms): 70 to 98 s each on one H100.", "a stretch of the search for hops, in r²SCAN at the searches' cutoff, in our DFT code, 6 runs (109 atoms): 424 to 1,308 s each on one H100.", "searches for saddles and their ends with a learned potential, and not DFT, 4 runs (109 atoms): 370 to 458 s each on one shared H100.", "saddles from proposed paths, in r²SCAN at the searches' cutoff, in our DFT code, 2 runs (109 atoms): 210 to 249 s each on one H100.", "bands that could complete a lower chain, in r²SCAN at the searches' cutoff, in our DFT code, 3 runs (109 atoms): 40 to 60 s each on one H100.", "single points in r²SCAN, with the search for lower states, in our DFT code, 10 runs (108 to 109 atoms): 94 to 2,838 s each on 8 vCPUs (AMD EPYC, AMD EPYC 9755, Intel Xeon, Intel Xeon Platinum 8488C).", "single points in r²SCAN, then r²SCAN+rVV10, then PBEsol, with the search for lower states, in our DFT code, 9 runs (109 atoms): 364 to 1,245 s each on 8 vCPUs (AMD EPYC, AMD EPYC 9755, Intel Xeon, Intel Xeon 6975P-C).", "single points in HSE06, then DD-PBE0, with the search for lower states, in our DFT code, 9 runs (109 atoms): 38 to 93 s each on one H100.", "relaxations of the film with the guest taken out, in r²SCAN at the searches' cutoff, in our DFT code, 3 runs (108 atoms): 156 to 490 s each on 4 vCPUs (AMD EPYC 9755, Intel Xeon)."]}